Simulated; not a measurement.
{"material": "amorphous Ge₄₂P₈Se₃₁Te₁₉", "nominal_atomic_percent": {"Ge": 42.0, "P": 8.0, "Se": 31.0, "Te": 19.0}, "how_its_cells_were_made": "A learned potential (a NEP) cooled 6 melts of about 100 atoms (starting temperature 1200 K) at 0.7 K/ps, under 0.3 GPa, and another, PET-MAD, annealed them. VASP, in r²SCAN+rVV10 without spin, then relaxed each glass's atoms and volume at 0 K. The melts were cooled under a load, which was chosen to bring six trial glasses near their measured densities. So fast a quench leaves more disorder than a real glass has, and the composition may really crystallise or unmix.", "cell": "Number 6 of 6. One cell's values scatter about the glass's.", "atoms_in_the_cell": {"Ge": 42, "P": 8, "Se": 31, "Te": 19}, "structure": {"method": "A learned potential's quench, last relaxed in r²SCAN+rVV10 by our DFT code.", "cubic_cell_side_angstrom": 14.044, "positions_angstrom": {"Ge": [[2.53, 11.07, 8.13], [3.2, 7.78, 0.38], [12.56, 11.16, 7.63], [9.51, 3.36, 2.35], [11.13, 12.8, 1.43], [11.18, 9.43, 2.3], [5.11, 13.77, 11.2], [1.35, 3.45, 9.39], [1.78, 2.45, 4.53], [11.03, 9.16, 13.88], [2.27, 12.22, 4.19], [8.96, 5.88, 7.09], [5.59, 3.13, 9.77], [9.15, 10.21, 3.76], [13.24, 0.21, 1.36], [13.93, 0.34, 7.34], [4.93, 10.98, 1.22], [7.42, 0.14, 2.23], [10.47, 5.33, 13.61], [8.31, 6.34, 3.7], [7.32, 6.21, 11.48], [0.17, 4.78, 12.46], [5.24, 7.5, 7.5], [14.03, 1.26, 12.44], [4.76, 13.8, 13.64], [11.27, 8.01, 8.77], [3.42, 10.31, 11.37], [2.39, 4.87, 1.57], [5.59, 9.76, 4.52], [12.02, 12.13, 11.39], [12.1, 8.66, 11.62], [1.06, 7.72, 9.65], [7.14, 3.17, 13.16], [4.21, 1.0, 6.79], [12.09, 3.98, 6.86], [2.7, 2.51, 0.8], [5.56, 4.35, 6.26], [11.96, 4.19, 2.78], [3.49, 2.19, 8.87], [12.15, 7.09, 5.12], [10.39, 1.18, 5.08], [5.09, 11.64, 7.85]], "P": [[13.5, 8.96, 8.01], [9.19, 12.56, 2.83], [3.62, 8.61, 5.22], [0.62, 9.35, 4.74], [11.22, 4.96, 4.97], [2.13, 8.07, 3.62], [0.11, 7.79, 6.26], [2.37, 10.32, 5.76]], "Se": [[1.91, 1.06, 2.45], [12.2, 6.15, 11.86], [9.62, 12.93, 5.04], [4.64, 8.61, 12.77], [11.1, 1.79, 7.31], [6.14, 13.76, 7.32], [12.74, 2.28, 0.09], [5.01, 1.86, 0.73], [12.54, 7.51, 2.81], [3.14, 0.0, 9.93], [1.94, 5.33, 10.79], [4.44, 6.12, 1.56], [3.35, 8.79, 9.19], [3.07, 12.29, 0.17], [6.64, 10.03, 6.68], [6.85, 1.4, 11.01], [13.69, 12.62, 9.15], [1.13, 6.46, 0.16], [5.27, 4.78, 11.38], [2.32, 9.52, 1.84], [3.9, 5.18, 7.68], [13.91, 12.98, 12.83], [12.72, 11.22, 2.31], [2.29, 1.88, 12.58], [11.01, 5.38, 8.57], [1.4, 4.75, 3.69], [8.51, 2.39, 4.38], [6.76, 12.65, 0.22], [7.61, 4.76, 1.87], [6.11, 6.29, 5.02], [2.36, 13.61, 6.36]], "Te": [[0.6, 4.4, 7.08], [12.59, 1.72, 3.77], [13.19, 2.16, 10.16], [10.19, 8.44, 6.15], [7.2, 8.7, 2.52], [8.95, 7.62, 13.78], [10.66, 0.43, 11.29], [4.74, 2.44, 4.63], [6.01, 11.38, 10.46], [9.98, 11.51, 13.4], [7.67, 7.38, 9.04], [5.0, 12.22, 3.77], [0.64, 9.12, 11.95], [10.02, 11.04, 8.53], [9.26, 13.6, 9.07], [13.23, 12.5, 5.51], [9.08, 1.5, 0.47], [7.4, 3.35, 7.85], [9.12, 4.15, 11.49]]}}, "density": {"method": "The volume that VASP's r²SCAN+rVV10 gave after the learned potential's quench.", "known_error": "It was about 4% under the measured density in 32 chalcogenide glasses and films.", "g_per_cm3": 4.9}, "thermal_conductivity": {"method": "Calculated by the harmonic theory of Allen and Feldman, in r²SCAN+rVV10 without spin, by our plane-wave PAW DFT code. That relaxed the cell's atoms again at its volume, to 0.003 eV/Å, and found its force constants by perturbation theory, at 300 eV and Γ. They were interpolated to 4×4×4 wavevectors, with the long-ranged forces of the Born charges. A mode's diffusivity sums its couplings to the others by the heat flux, and we gave that sum's delta function a Gaussian's standard deviation of 0.39 meV, which is four spacings of the lower half of the modes. The modes have Bose–Einstein statistics, and the structure is frozen at every temperature. Anharmonicity, the long free paths of sound waves, any electrons' heat and a film's interfaces are left out.", "known_error": "It usually reads low, and it failed its check on changes. For about 35 chalcogenide glasses and films at room temperature, it gave a median of about 0.75 of the measured value, and 0.6 to 1.15 for eight in ten. Most bulk selenides read about 0.7, as did Ge₂Sb₂Te₅, the best-measured film, while one laboratory's films and two Te-rich glasses mostly read high. It followed the changes among bulk Ge–Ga–Se glasses, but among like tellurides it did worse than assuming none. Other temperatures are unchecked, and many such glasses soften or crystallise below 600 K.", "at_300_k_w_per_m_k": 0.187, "along_x_y_and_z_at_300_k_w_per_m_k": [0.159, 0.205, 0.197], "by_temperature_w_per_m_k": {"100 K": 0.169, "150 K": 0.179, "200 K": 0.184, "250 K": 0.186, "300 K": 0.187, "400 K": 0.188, "500 K": 0.189, "600 K": 0.189}}, "dielectric_response": {"method": "Perturbation theory in r²SCAN+rVV10 by our DFT code, on one shifted k-point, with the ions' part from the harmonic modes at Γ. One soft mode can dominate that part in a cell.", "known_error": "These weren't checked against measurements, and defect levels in a quenched cell's gap can inflate them. In 99 chalcogenide cells the electronic constant was a median 6% above that of a method in VASP, and the static one 9%. In this cell, the program warned that the k-points may be too few for this response.", "electronic_dielectric_constant": 13.0, "static_dielectric_constant": 23.5, "mean_born_charges_e": {"Ge": 2.2, "P": -0.45, "Se": -2.02, "Te": -1.38}}, "run_times": ["r²SCAN+rVV10 relaxation, perturbation theory with a field and Allen–Feldman sums in our DFT code (100 atoms): 909 s on 16 vCPUs (AMD EPYC)."]}